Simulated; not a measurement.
{"formula": "Li2ZrF6", "space_group": "P-31m", "property": "relaxed structure and ground state", "method": {"name": "r²SCAN0", "program": "dft", "in_general": "The crystal is relaxed with density functional theory in a plane-wave PAW code, using r²SCAN0, a hybrid of r²SCAN with a quarter of exact exchange, with spin. DFT starts from a learned potential's guess (PET-MAD or PET-OMat) where that lies near the starting structure, and from the starting structure too where the guess goes far. A few collinear magnetic orders are tried wherever a moment survives, and the relaxation keeps the starting symmetry unless such an order lowers it. All this is at 0 K, for perfectly ordered crystals, without zero-point energy, spin–orbit coupling, a Hubbard U or long-range dispersion forces. Here r²SCAN relaxes each crystal first and searches its magnetic orders. r²SCAN0 then relaxes it again on a coarser k-mesh, and its energy is corrected to the usual mesh by the change that r²SCAN shows between the two. In HSE06, where we tested it, that leaves an error of about 2 meV per atom in an insulator, and up to 20 in a metal. Where both functionals give a crystal no moments and a gap of over 0.15 eV, and r²SCAN shows that the coarser mesh displaces its structure, that is corrected in the same way."}, "structure": {"cell": {"a": 4.919, "c": 4.617}, "sites": [["Li", "2c", "1/3", "2/3", 0], ["Zr", "1b", 0, 0, 0.5], ["F", "6k", 0.3304, 0, 0.2428]], "relaxed_in": "r²SCAN0", "starting_structure": "a measured one from the Crystallography Open Database", "before_relaxation": {"space_group": "P-31m", "cell": {"a": 4.973, "c": 4.658}, "sites": [["Li", "2c", "1/3", "2/3", 0], ["Zr", "1b", 0, 0, 0.5], ["F", "6k", 0.3276, 0, 0.245]]}}, "values": {"volume_Å3_per_atom": 10.75, "density_g_per_cm3": 3.76, "formation_energy_eV_per_atom": -3.79, "band_gap_eV": 10.45, "least_direct_gap_eV": 10.54, "magnetic_order": "none"}, "measured": ["Measured at an unlisted temperature: a = 4.973 Å and c = 4.658 Å (Brunton, Acta Crystallographica B 29, 2294, 1973; COD 2106851). The relaxed volume is 3.0% smaller. In the measured cell, the relaxed fractional coordinates put every atom within 0.02 Å of its measured place."], "notes_on_the_results": {"notes": ["Relaxed Li₂ZrF₆: space group P-31m, 9 atoms in the primitive cell, 10.75 Å³ per atom, 3.76 g/cm³", "Neighbours: Li has 6 F at 1.99 Å [LiF₆ octahedron]. Zr has 6 F at 2.01 Å [ZrF₆ octahedron]. F has 2 Li at 1.99 Å and 1 Zr at 2.01 Å. The shortest Li–Li distance is 2.84 Å and Li–Zr 3.66 Å.", "Formation energy: −3.790 eV per atom, from bcc Li (space group Im-3m), ω-Zr (space group P6/mmm; r²SCAN0 puts this form 18 meV per atom lower than hcp Zr) and F₂ molecules.", "Magnetism: no moments.", "r²SCAN had relaxed the crystal to 10.95 Å³ per atom.", "Band gap (r²SCAN0): 10.45 eV, indirect, from Γ to M. The least direct gap is 10.54 eV, at a point near k = (0.44, 0, 0). On this structure r²SCAN's gap is 7.62 eV, and its least direct gap is 7.70 eV. Here k is in the reciprocal axes of the conventional cell."]}, "run_times": {"this_calculation": ["r²SCAN single point, 4 runs (9 atoms): from 3 s (4×4×4 k-mesh) to 5 s (8×8×8 k-mesh) on 4 vCPUs (AMD EPYC), summing to 17 s.", "r²SCAN relaxation (9 atoms, 5×5×5 k-mesh, 5 steps): 5 s on 4 vCPUs (AMD EPYC).", "r²SCAN0 relaxation (9 atoms, 4×4×4 k-mesh, 6 steps): 22 s on 16 vCPUs (AMD EPYC).", "r²SCAN single point with band energies, 3 runs (9 atoms, 5×5×5 k-mesh): from 3 s (bands at 50 k-points) to 5 s (bands at 106 k-points) on 4 vCPUs (AMD EPYC), summing to 11 s.", "r²SCAN0 single point with band energies (9 atoms, 4×4×4 k-mesh, bands at 3 k-points): 9 s on 16 vCPUs (AMD EPYC).", "Together these used 10 vCPU-minutes."]}}